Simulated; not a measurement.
{"formula": "Nd3Si2S8Br", "space_group": "C2/c", "property": "electronic permittivity and Born charges", "method": {"name": "HSE06 perturbation theory, with the ions held, on the structure from r²SCAN", "program": "our DFT code", "known_error": "In our tests of HSE06 on 19 crystals without moments, the electronic permittivity was typically 2% from the measured one, and at worst 35% too low, but no tested crystal had 4f in the core."}, "notes": ["The indices and the reflectance, at normal incidence, hold well below the gap and above the vibrations, and the polarisability is by Clausius and Mossotti's relation. A single permittivity is a mean over directions, and the single index and the reflectance follow from the mean electronic permittivity. The principal indices are listed lowest first, and the birefringence is their spread.", "Tensors have x along a and y in the plane of a and b, and a Born tensor is that of the atom at its site's listed position, with a row for each direction of the field. An element's sites are numbered in the structure's order.", "The structure's stability wasn't tested in HSE06.", "The remaining notes are on the crystal's structure and ground state.", "Nd is calculated as trivalent, with its 4f electrons held in the core, so their moment and levels are left out. Its PAW file is pslibrary's, regenerated with an added f projector that was set by agreement with VASP.", "The gap in r²SCAN is usually too narrow, but the 4f levels that are left out, above all Pr's and Tb's, can really lie inside a wide gap, and make the real one narrower still."], "values": {"electronic_permittivity": 5.44, "refractive_index": 2.33, "principal_refractive_indices": [2.309, 2.314, 2.373], "birefringence": 0.064, "reflectance_below_the_gap": 0.16, "electronic_polarisability_Å3_per_formula_unit": 47.1, "electronic_permittivity_tensor": [[5.36, 0, -0.02], [0, 5.33, 0], [-0.02, 0, 5.63]], "born_charges_e": [{"site": "Nd1", "mean": 3.97, "tensor": [[4.95, 0, -0.15], [0, 3.05, 0], [-0.03, 0, 3.93]]}, {"site": "Nd2", "mean": 4.0, "tensor": [[3.44, 0.39, 0.01], [0.25, 4.54, 0.32], [-0.13, 0.03, 4.0]]}, {"site": "Si", "mean": 2.71, "tensor": [[2.27, 0.06, -0.16], [-0.37, 2.44, 0.28], [-0.05, 0.19, 3.41]]}, {"site": "S1", "mean": -1.95, "tensor": [[-1.92, -0.14, -0.18], [-0.17, -1.8, -0.14], [-0.24, -0.17, -2.14]]}, {"site": "S2", "mean": -2.01, "tensor": [[-1.82, -0.21, 0.11], [-0.16, -2.44, -0.62], [0.17, -0.51, -1.78]]}, {"site": "S3", "mean": -2.01, "tensor": [[-1.83, -0.3, 0.14], [-0.19, -1.59, 0.39], [0.12, 0.49, -2.6]]}, {"site": "S4", "mean": -1.94, "tensor": [[-1.56, -0.25, 0], [-0.3, -1.74, 0.13], [0.02, 0.17, -2.53]]}, {"site": "Br", "mean": -1.54, "tensor": [[-2.11, 0, 0.3], [0, -1.86, 0], [0.23, 0, -0.64]]}]}, "structure": {"cell": {"a": 15.751, "b": 7.724, "c": 10.954, "beta": 97.38}, "sites": [["Nd", "4e", 0, 0.1098, 0.25], ["Nd", "8f", 0.1959, 0.3782, 0.6844], ["Si", "8f", 0.1599, 0.0343, 0.0299], ["S", "8f", 0.0666, 0.1566, 0.5485], ["S", "8f", 0.1454, 0.2485, 0.1446], ["S", "8f", 0.1483, 0.0944, 0.8403], ["S", "8f", 0.2165, 0.4289, 0.4151], ["Br", "4e", 0, 0.5053, 0.25]], "relaxed_in": "r²SCAN", "starting_structure": "a measured one from the Crystallography Open Database"}, "ground_state": {"method": "r²SCAN", "program": "our DFT code", "energy_above_hull_meV_per_atom": 0, "magnetic_order_without_4f_moments": "none"}, "notes_on_the_results": {"notes": ["The field's first k-mesh was too coarse, so HSE06's response is from a finer one."]}, "run_times": {"this_property": ["Our DFT code, HSE06 single point (28 atoms, 6 k-points): 2.4 min on 16 vCPUs (Intel Xeon).", "Our DFT code, HSE06 DFPT permittivity and Born charges with their ground state, 2 runs (28 atoms): 12 min (6 k-points) and 16 min (18 k-points) on 32 vCPUs (AMD EPYC).", "Our DFT code, r²SCAN DFPT permittivity and Born charges with their ground state, 2 runs (28 atoms): 1.8 min (6 k-points) and 6.4 min (18 k-points, 144-point k-mesh for the field's response in a reduced basis) on 16 vCPUs.", "Together these used 18 vCPU-hours."]}}